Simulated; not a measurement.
{"formula": "Y4Mg", "space_group": "I4/mmm", "property": "orbital make-up of the electronic states", "method": {"name": "r²SCAN, with Löwdin's projections of the states", "program": "our DFT code", "known_error": "In our tests on 61 crystals, our DFT code and VASP agreed within 0.05 eV on a centre and 1 point on a share nine times in ten, but another choice of orbitals often changes a share by 10 to 60% of itself, and typically moves a centre by 0.1 eV, or by 0.3 for an early metal's d and 0.7 for a metal's p."}, "notes": ["Our DFT code projects the states on free atoms' orbitals, made orthogonal by Löwdin's method, and our own script averages over energy, so counts and shares are approximate.", "A shell's centre is the mean energy of the middle 80% of its filled states, over all its element's atoms, and its marks are the means around their 10% and 90% points. Its count includes its share of the bonds, so a formally empty shell has one too.", "Energies are from the Fermi level, and states are counted down to −17 eV. A shell may have gaps between its marks, so its centre is a mean and needn't be a level. Weight in a distant band can pull a mark far out, and the centre too.", "Densities of states are of both spins, and are converged to about 5%, except beside narrow peaks and in dips. Those at the Fermi level are averaged over about 0.1 eV, so beside a steep edge they take in its tail.", "The rest of the states lies in shells that aren't named, such as most elements' outer s, or in no orbital, as between the atoms. Most metals' empty p shells aren't projected on, so their neighbours' counts and shares take in part of that weight.", "The d shell of Y is wide enough to take in part of the neighbours' states, so its weight in the filled states and at the Fermi level can be too high.", "The remaining notes are on the crystal's structure and ground state.", "r²SCAN can give a metal moments that are too large, or that the real one lacks, and can choose the wrong order."], "caution": "The crystal's structure or ground state is in some doubt; see the notes after the results.", "values": {"filled_shells": {"Y 4d": {"electrons_per_atom": 2.2, "centre_eV": -0.91, "lower_mark_eV": -2.2, "upper_mark_eV": -0.2}}, "states_at_the_fermi_level_per_eV_per_atom": 0.86, "mean_states_per_eV_per_atom_in_ranges_from_the_fermi_level": {"−1.5 to 0 eV": 1.08, "−0.3 to 0 eV": 1.13, "0 to 0.3 eV": 0.82, "0 to 1.5 eV": 1.09}, "shares_at_the_fermi_level_percent": {"Y 4d": 78, "the rest": 22}, "states_at_the_fermi_level_per_eV_per_atom_of_its_element": {"Y 4d": 0.84}}, "structure": {"cell": {"a": 3.747, "c": 22.206}, "sites": [["Y", "4e", 0, 0, 0.1972], ["Y", "4e", 0, 0, 0.4095], ["Mg", "2a", 0, 0, 0]], "relaxed_in": "r²SCAN", "starting_structure": "a calculated one from the Alexandria database"}, "ground_state": {"method": "r²SCAN", "program": "our DFT code", "energy_above_hull_meV_per_atom": 27, "magnetic_order": "ferromagnetic", "kind_of_order_is_decided_in_this_method": false}, "notes_on_the_results": {"notes": ["Within 1.5 eV of the Fermi level the density of states, per eV and atom and averaged over about 0.1 eV, is highest (1.79) at +1.05 eV. Within 1.5 eV of the Fermi level it is lowest (0.73) at −1.10 eV.", "The remaining notes are on the crystal's structure and ground state.", "The magnetic order is undecided, since the lowest states are too close to rank with confidence."]}, "run_times": {"this_property": ["Our DFT code, r²SCAN single point with density of states, 2 runs (5 atoms, 10×10×10 k-mesh, 18×18×18 k-mesh for the density of states, spin-polarised): 39 to 47 s each on 16 vCPUs (AMD EPYC)."]}}